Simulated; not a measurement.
{"formula": "La2MgO4", "space_group": "I4/mmm", "property": "Seebeck coefficient against doping and temperature", "of": {"carriers": "holes"}, "method": {"name": "Boltzmann equation at a constant relaxation time, on r²SCAN's bands with spin–orbit coupling", "program": "The DFT code and BoltzTraP2 26.3.1", "known_error": "In our only tests with gaps over 1 eV in r²SCAN, on three oxides and TiCoSb, whose gaps reach 2.2 eV, it fell short of all 14 measured coefficients, typically by a third."}, "notes": ["BoltzTraP2 interpolated the bands from 170 k-points that symmetry leaves distinct, and misses further points near the edges by about 1 meV.", "Each mass is that of one parabolic band with as many holes and the same conductivity or Seebeck coefficient.", "The values without an axis are for grains of all orientations side by side.", "While one sign of carrier conducts, the coefficient depends on how the relaxation time changes with energy, and not on its length. The second set of values has scattering in proportion to the density of states, which in doped crystals missed measurements by more, nearly always falling short, and sometimes had the wrong sign.", "Doping only moves the Fermi level in the static crystal's bands, which is crude at 10²¹ per cm³. Phonon drag and polarons are left out, and whether the crystal can be so doped or so heated isn't calculated.", "The remaining notes are on the crystal's structure and ground state.", "The gap in r²SCAN is typically 20 to 30% too narrow, by our tests."], "caution": "Some of these results are doubtful; see the notes after them.", "structure": {"cell": {"a": 3.892, "c": 12.539}, "sites": [["La", "4e", 0, 0, 0.363], ["Mg", "2a", 0, 0, 0], ["O", "4c", 0, 0.5, 0], ["O", "4e", 0, 0, 0.1773]], "relaxed_in": "r²SCAN", "starting_structure": "a calculated one from the Alexandria database"}, "values": {"net_doping_per_cm3": [1e+18, 1e+19, 1e+20, 1e+21], "seebeck_coefficient_microvolt_per_K": {"300 K": [683, 485, 287, 96], "600 K": [760, 562, 364, 177], "900 K": [825, 626, 429, 240]}, "seebeck_coefficient_with_scattering_by_density_of_states_microvolt_per_K": {"300 K": [670, 471, 272, 66], "600 K": [716, 517, 318, 118], "900 K": [761, 563, 365, 170]}, "seebeck_coefficient_by_axis_microvolt_per_K": {"a": {"300 K": [729, 531, 332, 144], "600 K": [841, 643, 445, 257], "900 K": [901, 703, 505, 309]}, "c": {"300 K": [673, 475, 276, 80], "600 K": [725, 526, 328, 129], "900 K": [764, 566, 367, 170]}}, "conductivity_over_relaxation_time_1e18_per_ohm_m_s": {"300 K": [0.014, 0.14, 1.4, 13], "600 K": [0.011, 0.11, 1.1, 10], "900 K": [0.0093, 0.093, 0.92, 8.6]}, "conductivity_over_relaxation_time_by_axis_1e18_per_ohm_m_s": {"a": {"300 K": [0.0038, 0.038, 0.39, 4.9], "600 K": [0.0052, 0.052, 0.53, 5.8], "900 K": [0.0062, 0.062, 0.62, 6.5]}, "c": {"300 K": [0.034, 0.34, 3.4, 29], "600 K": [0.024, 0.24, 2.4, 19], "900 K": [0.016, 0.16, 1.5, 13]}}, "fermi_level_below_the_valence_band_top_eV": {"300 K": [-0.16, -0.1, -0.03, 0.06], "600 K": [-0.35, -0.23, -0.11, 0.03], "900 K": [-0.58, -0.4, -0.22, -0.03]}, "conductivity_mass_in_electron_masses": {"300 K": [2.0, 2.0, 2.0, 2.2], "600 K": [2.5, 2.5, 2.5, 2.7], "900 K": [3.0, 3.0, 3.0, 3.3]}, "seebeck_mass_in_electron_masses": {"300 K": [4.4, 4.3, 4.2, 3.4], "600 K": [3.9, 3.9, 3.9, 3.9], "900 K": [4.3, 4.3, 4.4, 4.5]}, "highest_power_factor_over_relaxation_time_1e10_W_per_m_K2_s": {"300 K": 15, "600 K": 32, "900 K": 50}, "doping_at_that_power_factor_per_cm3": {"300 K": 4e+20, "600 K": 1e+21, "900 K": 1e+21}, "seebeck_coefficient_at_that_power_factor_microvolt_per_K": {"300 K": 172, "600 K": 177, "900 K": 240}, "gap_of_these_bands_eV": 2.86}, "ground_state": {"method": "r²SCAN", "program": "dft", "energy_above_hull_meV_per_atom": 42, "magnetic_order": "none"}, "notes_on_the_results": {"notes": ["The bands have a gap of 2.86 eV, against a gap of 2.87 eV without spin–orbit coupling. r²SCAN puts empty f bands too low and filled ones too high, so these results would be unreliable if the narrow f bands of La lay near a band edge, which this calculation doesn't tell.", "Within 0.3 eV of their top, the valence bands have maxima at Γ (one valley), at the zone-boundary point k = (0, 0, 1) (one valley, 0.09 eV lower), at the zone-boundary point k = (0, 0, 1) (one valley, 0.18 eV lower), at Γ (one valley, 0.18 eV lower) and further off at other points. Here k is in the reciprocal axes of the conventional cell. Valleys with a barrier of under 15 meV between them count as one.", "The highest power factor is sought among the dopings of 10¹⁷ to 10²¹ per cm³ that give the coefficient the carriers' own sign, and leave the Fermi level within 0.5 eV of the gap. At 600 and 900 K it is still rising at one of those limits.", "The remaining notes are on the crystal's structure and ground state.", "Another structure of this formula, one from the Materials Project in space group Cmce, lies 7 meV per atom below the crystal."]}, "run_times": {"this_property": ["r²SCAN+SOC single point with band energies, 2 runs (7 atoms, 100 k-points): 8 s (bands at 48 k-points) and 10 s (bands at 120 k-points) on 16 vCPUs (AMD EPYC).", "r²SCAN+SOC single point with band energies (7 atoms, 100 k-points, bands at 42 k-points): 11 s on 4 vCPUs (AMD EPYC).", "BoltzTraP2, band interpolation and Boltzmann transport (7 atoms, 7 bands, 170 irreducible k-points): 7 s on 4 vCPUs (AMD EPYC).", "BoltzTraP2, band interpolation and search for valleys (7 atoms, 7 bands, 170 irreducible k-points): 4 s on 4 vCPUs (AMD EPYC).", "Together these used 6.3 vCPU-minutes."]}}